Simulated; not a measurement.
{"formula": "MgMo3S4", "space_group": "P-1", "property": "Bader charges", "method": {"name": "r²SCAN, with Bader's analysis of the density", "program": "our DFT code", "known_error": "In our tests on over 100 crystals, our DFT code's and VASP's mean charges of an element differed by 0.01 e in the median, and by about 0.3 e at most, in perchlorates, where our DFT code's match a calculation with all the electrons."}, "notes": ["Sites are numbered by element in the order of the structure's list, and are given only where an element's atoms differ by 0.05 e or more.", "A Bader charge is not an oxidation state: in a salt it's usually smaller, and in an alloy it also counts how the atoms share the space.", "Our own script averages the atoms' charges, and gives any maximum of the density on a bond between two like atoms of a non-metal or metalloid to those atoms.", "The remaining notes are on the crystal's structure and ground state.", "The gap in r²SCAN is typically 20 to 30% too narrow, by our tests."], "structure": {"cell": {"a": 6.571, "b": 6.627, "c": 6.691, "alpha": 100.07, "beta": 90.94, "gamma": 98.09}, "sites": [["Mg", "2i", 0.0167, 0.209, 0.3973], ["Mo", "2i", 0.2306, 0.4043, 0.0438], ["Mo", "2i", 0.4164, 0.5313, 0.7359], ["Mo", "2i", 0.4589, 0.7718, 0.1039], ["S", "2i", 0.1441, 0.7061, 0.902], ["S", "2i", 0.2028, 0.1731, 0.7101], ["S", "2i", 0.2688, 0.6232, 0.3872], ["S", "2i", 0.364, 0.1384, 0.2106]], "relaxed_in": "r²SCAN", "starting_structure": "a calculated one from the Alexandria database"}, "values": {"mean_charges_e": {"Mg": 1.7, "Mo": 0.95, "S": -1.14}, "charges_of_unlike_sites_e": {"Mo1": 0.95, "Mo2": 0.92, "Mo3": 0.98, "S1": -1.11, "S2": -1.23, "S3": -1.17, "S4": -1.05}, "mean_basin_volumes_Å3": {"Mg": 6.0, "Mo": 13.4, "S": 24.0}}, "ground_state": {"method": "r²SCAN", "program": "our DFT code", "energy_above_hull_meV_per_atom": 0, "magnetic_order": "none"}, "run_times": {"this_property": ["Our DFT code, r²SCAN single point with Bader charges (16 atoms, 144 k-points): 16 s on 16 vCPUs (AMD EPYC)."]}}